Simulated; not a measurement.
{"step": "H2* → 2 H*", "face": "W(110)", "about": "Part of a network of reactions for the thermal atomic layer deposition of W on itself. The slab was cut from the crystal at rev-vdW-DF2's lattice (a = 3.172 Å), and is 6.7 Å thick, with its lowest 50% of atoms held. In rev-vdW-DF2's tests of this slab with Cl, CO and an adatom, a finer k-mesh than the energies' moved an energy of adsorption by up to 0.04 eV (2.1%), a wider cell (where the site was the same) by 0.010 eV (0.5%), and more held layers by 0.02 eV (0.8%), where the percentages are of those energies' mean size.", "method": "Plane-wave PAW DFT in our DFT code. rev-vdW-DF2 made the structures and vibrations, from starts that learned potentials proposed, and r²SCAN+rVV10, optB88-vdW and RPBE are single points on those structures. optB88-vdW is close kin to rev-vdW-DF2, so their agreement shows little, and RPBE has no dispersion, so it binds large fragments too weakly. A star marks what is adsorbed. Each fragment is alone in its cell on a clean face, where a film that grows is crowded and rough. Energies are electronic, with no zero-point energy unless they say so. The slab is W64, with its lowest 32 atoms held, in a cell of 1.14 nm² by 22.5 Å, with a dipole correction. Its k-mesh is 3×3 for structures and 3×3 for energies, which are extrapolated from a Gaussian smearing of 0.2 eV. Each energy had a search for lower electronic states. rev-vdW-DF2's also tested for a magnet, and the other methods have spin only where it found one. Wavenumbers are with the slab held still, so by the reduced mass the stretch of a bond to one of its atoms is too low, by up to about half where that atom is much the lighter. Reactants and products are each at their lowest found, and apart, from runs that aren't among those timed here. For a metal complex that any cycle doses, a whole silane, H2, O2, O3 and N2O, that is only among the forms in which it lands from the gas. Free molecules and solids were relaxed in rev-vdW-DF2 too, in cells and meshes of their own, and each method has one cutoff for them and the slab. Atoms count as bonded within 1.22 times the sum of their covalent radii plus 0.1 Å, and hollows of different stacking aren't told apart.", "search": "The learned potential PET-MAD began 18 scans and 40 guesses with the bonds half made, and refined the lowest, which it also tried at 24 other places. Another learned potential climbed from 32 copies of the lowest tops. DFT tried 1 of the lowest paths, and a lower one may exist. Moves between sites and conformers are taken to be faster than the step. One calculator jumped between all these structures, which is the likely cause of any warning on its trajectory's energy.", "known_errors": ["Against 15 barriers of small molecules on Ru, Rh, Ir and NiAl, derived from measurements (three are those of functionals that match molecular beams, one of them RPBE), the mean absolute error was 0.41 eV (46% of the mean size) in rev-vdW-DF2, 0.50 (55%) in r²SCAN+rVV10, 0.35 (39%) in optB88-vdW and 0.16 (18%) in RPBE. On average rev-vdW-DF2 put the 7 from the gas 0.56 eV (77%) too low, the 5 splittings on the surface 0.29 eV (31%) too low and the 3 recombinations 0.28 eV (22%) too high. In rev-vdW-DF2, 29 differences between them of over 0.2 eV (0.87 on average) were 58% off, and 86% had the right sign. So rev-vdW-DF2 missed our pass mark (0.2 eV and 25%, with differences under 50% off and 85% right in sign). RPBE met it. Trends between faces are barely tested. No measured case had a halogen, a precursor or a large ligand, or was on Mo or a silicide.", "A random 162 steps were searched again on PET-MAD alone, about three times as hard and from another seed. In rev-vdW-DF2 its top was over 0.1 eV lower (about 14% of a typical barrier) in 24, and that much higher in 11. Only 10 of the lower ones were converged saddles that lead to the products, and those were at most 0.5 eV lower.", "As a test of the program alone, VASP made r²SCAN+rVV10 single points on the same structures for 1099 steps of smaller fragments without spin. Its barriers differed from our DFT code's by a mean 0.004 eV (0.6% of their mean size), and by at most 0.03."], "outcome": "The top is a saddle that was converged on DFT's forces, with a negative curvature along its mode. DFT relaxations from its two sides gave the structures before and after it. Those could stop at 0.05 eV/Å, so either may be a shelf and no true minimum.", "top_above_the_reactants_eV": {"rev-vdW-DF2": 0.04, "r²SCAN+rVV10": 0.02, "optB88-vdW": 0.06, "RPBE": 0.05, "range": "0.04 eV, of values near zero (0.04 eV without RPBE)"}, "top_above_the_free_molecule_eV": {"rev-vdW-DF2": -0.39, "r²SCAN+rVV10": -0.55, "optB88-vdW": -0.31, "RPBE": -0.2, "range": "0.35 eV, 97% of their mean size (0.24 eV without RPBE)", "signs": "agree"}, "reaction_energy_eV": {"rev-vdW-DF2": -1.03, "r²SCAN+rVV10": -1.21, "optB88-vdW": -1.0, "RPBE": -1.01, "range": "0.21 eV, 20% of their mean size (0.21 eV without RPBE)", "signs": "agree"}, "rates": {"about": "By transition-state theory, at kT/h over the highest in free energy of the top and the two sides, with no tunnelling, diffusion or count of equivalent paths. Where two fragments meet, a constant is per site, and is to be multiplied by both coverages. The adsorbate's atoms vibrate harmonically on a rigid slab, with imaginary modes and those under 50 cm⁻¹ raised to that, which understates the entropy of what is loosely bound.", "°C": [200, 300, 400], "forward": {"rev-vdW-DF2_zero_point_change_to_the_top_eV": -0.07, "rev-vdW-DF2_prefactor_over_the_top_at_300_°C_per_s": "6.1e+12", "log10_rate_constant_per_s": {"rev-vdW-DF2": [13.0, 13.1, 13.1], "r²SCAN+rVV10": [13.0, 13.1, 13.1], "optB88-vdW": [12.9, 12.9, 12.9], "RPBE": [13.0, 13.0, 13.0], "range": [0.1, 0.2, 0.2], "range_without_RPBE": [0.1, 0.2, 0.2]}}, "backward": {"rev-vdW-DF2_zero_point_change_to_the_top_eV": -0.06, "rev-vdW-DF2_prefactor_over_the_top_at_300_°C_per_s": "2.9e+13", "log10_rate_constant_per_s": {"rev-vdW-DF2": [2.5, 4.6, 6.0], "r²SCAN+rVV10": [0.6, 3.0, 4.7], "optB88-vdW": [2.8, 4.7, 6.1], "RPBE": [2.7, 4.7, 6.1], "range": [2.2, 1.7, 1.4], "range_without_RPBE": [2.2, 1.7, 1.4]}}, "from_the_gas": {"about": "Of an ideal gas that is trapped at every collision, and then either leaves or takes this step, on 15 sites a nm².", "collisions_per_site_and_s_at_10_Pa": [57000.0, 52000.0, 48000.0], "log10_chance_per_collision": {"rev-vdW-DF2": [0.0, 0.0, 0.0], "r²SCAN+rVV10": [0.0, 0.0, 0.0], "optB88-vdW": [0.0, 0.0, 0.0], "RPBE": [-0.1, -0.1, -0.2], "range": [0.1, 0.1, 0.2], "range_without_RPBE": [0.0, 0.0, 0.0]}}}, "in_rev-vdW-DF2": {"apart": {"H2*": "H to 1 W (×2)", "H*": "H to 3 W"}, "along_the_path": {"before": {"eV_against_the_top_on_the_structures_mesh": -0.05, "parting_H1–H2_Å": 0.88, "bonded": "H to 1 W (×2)"}, "top": {"eV_against_the_top_on_the_structures_mesh": 0.0, "parting_H1–H2_Å": 1.05, "bonded": "H to 1 W (×2)"}, "after": {"eV_against_the_top_on_the_structures_mesh": -0.95, "parting_H1–H2_Å": 2.39, "bonded": "H to 2 W (×2)"}}, "at_the_top": {"bonds_to_the_slab_Å": {"H1–W(s)": [1.81], "H2–W(s)": [1.83]}, "bader_charge_e": -0.31, "bader_charges_e": {"H1": -0.17, "H2": -0.14}, "work_function_eV": {"clean": 5.02, "with_it": 4.94}, "d_band_centre_of_the_bonded_atoms_when_clean_eV": 0.0, "largest_move_of_a_slab_atom_Å": 0.08, "wavenumbers_cm-1": "716i 279 354 485 1672 1762", "structure_Å": "H1 0.00 0.00 1.89; H2 0.49 -0.90 1.64; W(s) 0.12 -0.02 0.08"}}, "run_times": ["a search for a fragment's poses with the learned potential PET-MAD (66 atoms): 167 s on 16 vCPUs (AMD EPYC).", "a search for a step's saddles with the learned potential PET-MAD (66 atoms): 400 s on 16 vCPUs (AMD EPYC).", "rev-vdW-DF2 search for a saddle and its ends in our DFT code, with the learned potential PET-MAD choosing the steps (66 atoms): 767 s on 16 vCPUs (AMD EPYC).", "rev-vdW-DF2 relaxation of a slab in our DFT code (64 atoms): 78 s on 16 vCPUs (Intel Xeon).", "rev-vdW-DF2 single point on a slab in our DFT code, with a search for lower electronic states, 3 runs (64 to 66 atoms): 35 to 367 s each on 16 vCPUs (AMD EPYC, Intel Xeon).", "r²SCAN+rVV10 single point on a slab in our DFT code, with a search for lower electronic states, 2 runs (64 to 66 atoms): 196 to 442 s each on 16 vCPUs (Intel Xeon).", "optB88-vdW single point on a slab in our DFT code, with a search for lower electronic states, 2 runs (64 to 66 atoms): 50 to 75 s each on 16 vCPUs (AMD EPYC).", "RPBE single point on a slab in our DFT code, with a search for lower electronic states, 2 runs (64 to 66 atoms): 33 to 36 s each on 16 vCPUs (AMD EPYC).", "searches for saddles and their ends with a learned potential, and not DFT (66 atoms): 12 s on one shared H100.", "rev-vdW-DF2 force constants of an adsorbate by finite differences in our DFT code (66 atoms): 232 s on 16 vCPUs (AMD EPYC)."]}